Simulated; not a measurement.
{"material": "amorphous As₁₁Se₄₈Te₃₀S₁₁", "family": "infrared chalcogenide glasses", "design": {"base": "Se", "second": "Te", "second_percent": 30, "third": "S", "third_percent": 11, "fourth": "As", "fourth_percent": 11}, "nominal_atomic_percent": {"As": 11.0, "S": 11.0, "Se": 48.0, "Te": 30.0}, "method": "One cell of this glass. A learned potential (a NEP) made a melt of about 100 atoms at 1400 K. The DFT code then cooled it on r²SCAN+rVV10's own forces, from 1200 to 300 K at 14 K/ps under 0.3 GPa, at Γ, with large-core PAW datasets, a cutoff of 300 eV, a smearing of 0.15 eV, steps of 7 fs and a loose convergence of the electrons. It then relaxed the atoms and the volume at 0 K, with its usual datasets. One cell's values scatter about the glass's. The load was chosen to bring six trial glasses near their measured densities when a learned potential cooled them. So fast a quench leaves more disorder than a real glass has, and the composition may really crystallise or unmix. The DFT code calculated the cells in r²SCAN+rVV10 at Γ, without spin. A cell counts as relaxed if no force is over 0.15 eV/Å. A learned potential proposes how the ions follow a strain or a field, and directions in which it slides are pinned. That can leave one cell's modulus a fifth too high. The moduli are Voigt's averages, an upper bound. Neighbours are counted within 0.4 Å of the sum of their covalent radii but not across four-membered rings, and their means are over the atoms. The mean bond length averages each kind of bond's median. The formation energy is from the elements' crystals, in the same build and at the same cutoff but on their own k-meshes, with no correction. The electrons' responses are plain r²SCAN's. ε∞ and the Born charges are by perturbation theory, on a shifted 2×2×2 mesh. The spectrum is the DFT code's, of independent electrons on a 2×2×2 mesh, with the empty bands raised by HSE06's shift. Tauc's line is fitted where α is 100,000 to 400,000 per cm. The index is at 1550 nm, from that spectrum alone. The index leaves out the defects' absorption, below the Tauc gap or under 0.25 eV in r²SCAN. From that cut up to the foot of the range of Tauc's fit, or to 0.2 eV above the cut if that is higher, ε₂ is capped by a curve of Tauc's form, (1 − cut/E)², which is scaled to meet the spectrum there, so that ε₂ falls to zero with no step. That shape is a choice. The cut, and the share of ε₂ that the cap keeps, are the whole glass's. A nearly gapless cell's index can be a fifth from the others'. In plain r²SCAN this cell's gap is 1.18 eV at Γ, but 0.96 eV on the spectrum's mesh, so a gap at Γ overstates its band gap.", "check_against_measurements": "None of these values has been checked against measurements.", "atoms_in_the_cell": {"As": 10, "S": 11, "Se": 47, "Te": 29}, "density_g_per_cm3": 4.404, "youngs_modulus_gpa": null, "mean_coordination": 2.103, "mean_bond_length_angstrom": 2.467, "formation_energy_ev_per_atom": 0.064, "static_dielectric_constant": 10.528, "refractive_index": 2.881, "tauc_gap_ev": 1.282, "bulk_modulus_gpa": null, "shear_modulus_gpa": null, "electronic_dielectric_constant": 8.333, "hse06_gap_between_levels_at_gamma_ev": 1.65, "failures": [], "structure_relaxed_by_dft": {"cubic_cell_side_angstrom": 14.752, "positions_angstrom": {"As": [[14.245, 1.495, 10.574], [0.968, 10.716, 13.676], [2.69, 10.145, 6.64], [8.634, 13.002, 1.856], [8.578, 14.264, 7.539], [12.494, 8.928, 13.197], [7.118, 2.928, 10.877], [5.683, 5.764, 3.984], [9.259, 4.853, 5.838], [9.722, 8.475, 4.624]], "S": [[1.618, 12.041, 0.704], [10.495, 8.93, 10.505], [8.521, 3.709, 12.508], [1.537, 6.049, 10.1], [8.98, 1.789, 7.733], [12.475, 4.705, 0.507], [0.465, 6.905, 13.593], [12.03, 2.465, 5.641], [10.619, 5.125, 4.009], [9.17, 0.449, 1.29], [0.282, 13.539, 0.777]], "Se": [[4.499, 10.063, 12.791], [6.599, 13.091, 9.93], [1.903, 1.982, 2.584], [11.12, 7.365, 7.845], [7.931, 7.267, 12.709], [12.724, 3.223, 9.921], [5.912, 6.359, 13.402], [3.423, 5.181, 10.837], [5.124, 3.097, 7.996], [14.02, 12.806, 5.602], [3.439, 0.569, 14.391], [11.901, 8.238, 0.692], [9.233, 12.129, 5.088], [9.712, 3.554, 2.81], [11.199, 10.394, 8.996], [12.793, 11.263, 4.35], [7.453, 12.241, 14.648], [10.854, 5.055, 7.642], [10.373, 9.859, 12.497], [11.83, 7.884, 5.681], [12.197, 12.867, 2.598], [10.811, 6.202, 0.384], [8.723, 10.078, 6.121], [13.191, 14.439, 9.407], [1.407, 2.133, 9.2], [10.622, 11.802, 1.261], [8.939, 13.372, 9.751], [3.027, 11.448, 4.666], [6.296, 0.951, 11.966], [14.639, 8.769, 8.733], [3.571, 5.342, 2.902], [10.599, 13.374, 6.528], [7.621, 0.433, 4.56], [8.978, 5.543, 11.382], [6.237, 11.396, 8.304], [0.203, 2.357, 1.026], [0.139, 5.395, 5.292], [13.37, 11.011, 14.084], [13.485, 10.718, 9.405], [1.961, 11.592, 8.457], [6.724, 2.725, 4.419], [12.318, 3.49, 13.458], [9.243, 2.288, 9.844], [7.039, 6.742, 2.207], [8.195, 7.017, 5.822], [2.679, 8.692, 1.285], [6.724, 5.141, 0.531]], "Te": [[4.588, 13.779, 2.296], [10.956, 1.414, 3.805], [4.095, 12.459, 12.092], [3.884, 3.192, 1.503], [13.745, 4.751, 11.658], [3.056, 3.195, 12.46], [0.572, 8.995, 2.927], [12.506, 13.244, 11.584], [1.433, 0.645, 7.048], [4.519, 2.649, 5.569], [10.32, 14.56, 12.574], [14.24, 3.046, 4.682], [1.132, 8.0, 11.557], [0.368, 8.927, 6.19], [4.424, 8.667, 10.62], [3.955, 1.183, 10.749], [4.675, 7.997, 4.964], [5.504, 11.374, 1.306], [5.597, 13.716, 4.873], [6.858, 9.259, 9.549], [1.05, 0.593, 13.911], [11.337, 0.655, 0.309], [1.325, 12.632, 11.861], [1.356, 13.392, 4.28], [3.764, 6.728, 7.221], [6.051, 5.498, 8.108], [14.142, 6.597, 3.051], [2.364, 6.409, 0.337], [3.346, 13.629, 7.945]]}}, "notes_on_the_results": {"why_null": "Values of youngs_modulus_gpa, bulk_modulus_gpa and shear_modulus_gpa that aren't known to be sound are left out."}, "run_times": ["melt and quench on a learned NEP in LAMMPS, and an anneal on PET-MAD-S 1.6, of which only 4 hot melts are used here, 6 runs (97 to 103 atoms): 821 to 1,301 s each on 4 vCPUs (AMD EPYC).", "r²SCAN+rVV10 dynamics in the DFT code, for one of a quench's four stages, 16 runs (97 to 103 atoms): 273 to 456 s each on one H100.", "r²SCAN+rVV10 relaxation, 4 runs (97 to 103 atoms): 722 to 1,427 s each on 8 vCPUs (Intel Xeon).", "r²SCAN optical spectrum and HSE06 levels in the DFT code, 4 runs (97 to 103 atoms): 140 to 273 s each on 16 vCPUs (AMD EPYC, Intel Xeon).", "r²SCAN+rVV10 elastic constants in the DFT code, with the ions' moves proposed by the learned potential PET-MAD-S 1.6, 4 runs (97 to 103 atoms): 315 to 564 s each on 16 vCPUs (AMD EPYC, Intel Xeon).", "r²SCAN response to a field in the DFT code, 4 runs (97 to 103 atoms): 21 to 24 s each on one H100.", "r²SCAN+rVV10 force constants in the DFT code, along moves proposed by the learned potential PET-MAD-S 1.6, 3 runs (97 to 103 atoms): 191 to 221 s each on 16 vCPUs (AMD EPYC, Intel Xeon).", "r²SCAN+rVV10 force constants in the DFT code, with no result: 180 s on 16 vCPUs (AMD EPYC)."]}